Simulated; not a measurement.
{"formula": "KAg3HfS4", "space_group": "P-43m", "property": "Bader charges", "method": {"name": "r²SCAN+rVV10, with Bader's analysis of the density", "program": "our DFT code", "known_error": "In our tests on over 100 crystals, our DFT code's and VASP's mean charges of an element differed by 0.01 e in the median, and by about 0.3 e at most, in perchlorates, where our DFT code's match a calculation with all the electrons."}, "notes": ["A Bader charge is not an oxidation state: in a salt it's usually smaller, and in an alloy it also counts how the atoms share the space.", "Our own script averages the atoms' charges, and gives any maximum of the density on a bond between two like atoms of a non-metal or metalloid to those atoms.", "The values leave out spin–orbit coupling.", "The remaining notes are on the crystal's structure and ground state.", "r²SCAN+rVV10 puts Cu's and Ag's filled d levels too high, so such a compound's gap is typically 0.6 to 1.1 eV too narrow, and can close."], "structure": {"cell": {"a": 6.214}, "sites": [["K", "1a", 0, 0, 0], ["Ag", "3c", 0, 0.5, 0.5], ["Hf", "1b", 0.5, 0.5, 0.5], ["S", "4e", 0.278, 0.278, 0.278]], "relaxed_in": "r²SCAN+rVV10", "starting_structure": "a calculated one, made by putting other elements into a structure from the Materials Project or the Crystallography Open Database and relaxing it with the learned potential PET-OMat"}, "values": {"mean_charges_e": {"K": 0.84, "Ag": 0.35, "Hf": 2.03, "S": -0.98}, "mean_basin_volumes_Å3": {"K": 23.2, "Ag": 24.9, "Hf": 13.6, "S": 31.8}}, "ground_state": {"method": "r²SCAN+rVV10", "program": "our DFT code", "energy_above_hull_meV_per_atom": 70, "magnetic_order": "none"}, "run_times": {"this_property": ["Our DFT code, r²SCAN+rVV10 single point with Bader charges (9 atoms, 256 k-points): 27 s on 4 vCPUs (Intel Xeon)."]}}